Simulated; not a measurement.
{"subject": "A step of wet etching: the Si–Si bond of Si(OH)₃–Si(GeH₃)₃, attacked in water by HF₂⁻, with 3 further water molecules", "context": "The cluster is a free molecule that stands for one site of SiGe, with no lattice to hold it. The etchant is met in buffered and dilute HF. Clusters and etchants are crossed systematically, so this needn't be a workable etch, and one step's rate isn't a film's etch rate.", "cluster_smiles": "O[Si:1](O)(O)[Si:2]([GeH3])([GeH3])[GeH3]", "etchant_smiles": "[F-:3].F", "numbered_atoms": "1 is the centre, 2 leaves it, and 3 or an atom like it attacks. Protons on N, O, S and halogens are free to move, so the names are of the starting forms.", "total_charge": -1, "method": {"search": "A learned potential (OrbMol-v2), with a correction for the solvent that we fitted to DFT, searched at random for the complexes, intermediates and saddles, with protons passing directly or by way of the other molecules. It kept only paths on which the named etchant breaks the named bond, though a water may bind the centre too, and which leave the cluster's other bonds whole. So an attack by another of the molecules, on another bond or on a capping group may be faster. Most of that search ran on a quicker network that we taught to copy the potential, which then refined the lowest. All structures are closed shells, so no path by way of radicals, or of the solid's own electrons and holes, was searched.", "structures_and_vibrations": "B3LYP-D4 in PySCF, in a C-PCM continuum of water with SMD's radii (but at least 2 Å for metals), then converged the lowest candidates, followed each saddle downhill to both its ends by relaxations in short steps, and gave the vibrations, by differences of its forces. Its basis is def2-SVP on H to F, and def2-TZVP on heavier atoms without the main groups' f functions, with diffuse functions on N, chalcogens and halogens. Every structure, vibration and energy here is from DFT or beyond. ", "energies": "Final energies are single points by PySCF, in the def2-TZVPD basis with density fitting, in SMD's continuum of water at 25 °C, with SMD18's radii for Br and I and at least 2 Å for each metal. Elements past Kr have def2's scalar-relativistic core potentials, and there is no other relativity, no spin–orbit coupling and no counterpoise correction. The second continuum is C-PCM, with 1.2 times the van der Waals radii (1.32 Å for H, and at least 2.4 Å for metals) and no surface tensions. The values in a vacuum are on the same structures. There most ions with two or more negative charges don't bind their last electrons, which only the basis holds in. CCSD(T) is a composite estimate of its basis limit in a vacuum, with ωB97M-V's solvation energy added: Hartree–Fock in quadruple zeta, MP2's correlation extrapolated from triple and quadruple zeta (both by PySCF), and Psi4's DLPNO-CCSD(T) less its local MP2 in triple zeta, with its normal cut-offs, but for a tight one on pairs and looser ones on triples. The bases are jun-cc-pV(n+d)Z for H, B to F and Al to Cl, cc-pwCVnZ for the d block, and aug-cc-pwCVnZ less its highest diffuse shell for the heavier p block, with core potentials from Cu on. The d block's outer cores and the heavier p block's d shells are correlated, and other cores are frozen. On 14 small reactions of ours, the local approximation was 0.014 eV (0.6% of their mean size) from canonical CCSD(T) on average, and at most 0.04 eV (3%), and bound every complex a little too weakly.", "charges_and_bond_orders": "Charges, Wiberg's bond orders (both in intrinsic atomic orbitals) and frontier levels are ωB97M-V's in SMD. Atoms are numbered by their lines in that point's own structure, and angles are in degrees.", "free_energies": "A free energy adds to each method's energy the zero-point and thermal terms of a rigid rotor and harmonic oscillator, with Grimme's free-rotor entropy for soft modes, at 1 mol/L. Each state is the lowest arrangement that was found for it, with no symmetry number or entropy of conformers, so values are for one bond. Changes of conformer and of hydrogen bonds, the moves of protons away from an intermediate's centre or within the reactants' and products' complexes, and a metal's uptake of water are all taken to be fast.", "barriers_and_rates": "The barrier is the largest rise in free energy along the path, from the separate reactants, their complex, or any intermediate that is reached before that rise's top. B3LYP-D4, with estimated thermal terms, judges which minima off the path are so reached. But where such a minimum seemed deep enough to raise the barrier, and its way in lay within about 30 kJ/mol of that top, ωB97M-V at 25 °C settles it for all methods. Every method's barrier is along the path that is lowest by ωB97M-V, which needn't be its own lowest. Rates are Eyring's, with no tunnelling or recrossing. The continuum is that of pure water at 25 °C at every temperature, which is a rough stand-in for a hot or concentrated bath, and its own entropy is counted in the energy. Bringing molecules together costs a gas's entropy here, so a barrier from the separate reactants probably grows too fast with temperature, by roughly 15 kJ/mol in 100 K, and these rates give no reliable activation energy."}, "known_errors": "These calculations missed their check against measurements, in every method. On 31 measured rates of molecules in water, ωB97M-V's barriers are 13 kJ/mol (17%) off on average, which is over a hundredfold in rate. It orders 49 of 53 clearly different pairs of molecules' rates rightly, but its differences are about as far off as the measured ones are large. Against 19 etch rates of Si, Ge and their compounds, each taken as one site's barrier, it's 27 kJ/mol (30%) off, and orders only 16 of 21 clear pairs rightly, so it doesn't predict selectivities. Its 22 activation energies are 30 kJ/mol (51%) too low on average. No molecule tested an oxidation, fluoride's attack on Si, or any bond of Si or Ge but Si–O, and nothing tested HfO₂, ZrO₂, a low-k film or any III–V compound but AlN. For Si–Si and Si–H bonds, ωB97M-V's barriers are 4 kJ/mol (5%) off on average against five etch rates of silicon, in baths with no oxidant. In our own tests, three new searches in place of the one, with an earlier and less thorough way of following them up, moved 102 barriers by 4 kJ/mol (6%) on average, 13 of them by over 10, and by at most 26. Converging and vibrating the structures again in a triple-zeta basis on every atom moved 21 smaller cases' barriers by 1.2 kJ/mol (1.4%) on average, and by at most 4. The forces leave out the grid's response. Adding it, on a finer grid, moved 34 structures' free energies by 0.3 kJ/mol on average (0.4% of a typical barrier), and by at most 3.", "separate_reactants": {"about": "The zero of every level is the cluster alone at 1 mol/L, and the etchant together with its waters at 1 mol/L, each in the continuum. The etchant's waters are arranged as in a further search, for forms with fewer hydrogen bonds, whose softer vibrations lower the free energy. ", "cluster": {"centre": "Si2", "centre's_charge": 1.58, "centre's_neighbours": [{"atoms": "Si2–Si5", "group": "Si(Ge)(Ge)(Ge), which leaves", "length_ang": 2.329, "bond_order": 0.88, "charge": -0.16}, {"atoms": "Si2–O1", "group": "OH", "length_ang": 1.65, "bond_order": 0.76, "charge": -0.91, "hydrogen_bonds_accepted": 0, "angle_from_the_leaving_atom": 106}, {"atoms": "Si2–O3", "group": "OH", "length_ang": 1.651, "bond_order": 0.74, "charge": -0.91, "hydrogen_bonds_accepted": 0, "angle_from_the_leaving_atom": 114}, {"atoms": "Si2–O4", "group": "OH", "length_ang": 1.651, "bond_order": 0.74, "charge": -0.91, "hydrogen_bonds_accepted": 0, "angle_from_the_leaving_atom": 113}], "highest_filled_eV": -9.488, "lowest_empty_eV": 0.775}, "etchant_with_its_waters": {"molecules": "HF₂⁻ + 3 H₂O", "highest_filled_eV": -11.33, "imaginary_modes_counted_as_real_per_cm": ["52i"]}}, "mechanism": "associative: the centre takes a new group, and the bond breaks afterwards", "lowest_path_found": [{"point": "the reactants' complex", "molecules": "Ge₃Si₂H₁₂O₃ + HF₂⁻ + 3 H₂O", "free_energy_at_25_C_kJ_per_mol": {"ωB97M-V": 19.3, "PBE0-D3(BJ)": 10.0, "r²SCAN-D4": 6.8, "LC-ωPBE-D3(BJ)": 21.5, "ωB97M-V in C-PCM": 18.6}, "energy_without_thermal_terms_by_ωB97M-V_kJ_per_mol": -65.2, "centre": "Si2", "centre's_charge": 1.6, "centre's_neighbours": [{"atoms": "Si2–Si5", "group": "Si(Ge)(Ge)(Ge), which leaves", "length_ang": 2.344, "bond_order": 0.84, "charge": -0.18}, {"atoms": "Si2–O1", "group": "OH", "length_ang": 1.638, "bond_order": 0.77, "charge": -0.94, "hydrogen_bonds_accepted": 0, "angle_from_the_leaving_atom": 111}, {"atoms": "Si2–O3", "group": "OH", "length_ang": 1.637, "bond_order": 0.78, "charge": -0.94, "hydrogen_bonds_accepted": 0, "angle_from_the_leaving_atom": 111}, {"atoms": "Si2–O4", "group": "OH", "length_ang": 1.653, "bond_order": 0.72, "charge": -0.91, "hydrogen_bonds_accepted": 1, "angle_from_the_leaving_atom": 110}]}, {"point": "saddle 1", "what": "Between the two ends of its descents, Si2–F9 forms.", "unstable_mode_per_cm": "155i", "that_mode_mostly_changes": ["Si2–F9"], "free_energy_at_25_C_kJ_per_mol": {"ωB97M-V": 58.7, "PBE0-D3(BJ)": 60.7, "r²SCAN-D4": 53.5, "LC-ωPBE-D3(BJ)": 65.8, "ωB97M-V in C-PCM": 55.9}, "energy_without_thermal_terms_by_ωB97M-V_kJ_per_mol": -28.8, "centre": "Si2", "centre's_charge": 1.58, "centre's_neighbours": [{"atoms": "Si2–Si5", "group": "Si(Ge)(Ge)(Ge), which leaves", "length_ang": 2.331, "bond_order": 0.86, "charge": -0.12}, {"atoms": "Si2–O1", "group": "OH", "length_ang": 1.674, "bond_order": 0.69, "charge": -0.89, "hydrogen_bonds_accepted": 1, "angle_from_the_leaving_atom": 116}, {"atoms": "Si2–O3", "group": "OH", "length_ang": 1.648, "bond_order": 0.77, "charge": -0.91, "hydrogen_bonds_accepted": 0, "angle_from_the_leaving_atom": 118}, {"atoms": "Si2–O4", "group": "OH", "length_ang": 1.697, "bond_order": 0.63, "charge": -0.86, "hydrogen_bonds_accepted": 1, "angle_from_the_leaving_atom": 105}, {"atoms": "Si2–F9", "group": "F", "length_ang": 2.3, "bond_order": 0.18, "charge": -0.72, "hydrogen_bonds_accepted": 1, "angle_from_the_leaving_atom": 78}], "other_imaginary_modes_counted_as_real_per_cm": ["13i"]}, {"point": "intermediate 1", "what": "an adduct", "molecules": "Ge₃Si₂H₁₂O₃F⁻ + HF + 3 H₂O", "free_energy_at_25_C_kJ_per_mol": {"ωB97M-V": 30.3, "PBE0-D3(BJ)": 33.6, "r²SCAN-D4": 23.4, "LC-ωPBE-D3(BJ)": 37.3, "ωB97M-V in C-PCM": 29.4}, "energy_without_thermal_terms_by_ωB97M-V_kJ_per_mol": -55.2, "centre": "Si2", "centre's_charge": 1.61, "centre's_neighbours": [{"atoms": "Si2–Si5", "group": "Si(Ge)(Ge)(Ge), which leaves", "length_ang": 2.357, "bond_order": 0.82, "charge": -0.15}, {"atoms": "Si2–O1", "group": "OH", "length_ang": 1.696, "bond_order": 0.68, "charge": -0.88, "hydrogen_bonds_accepted": 1, "angle_from_the_leaving_atom": 119}, {"atoms": "Si2–O3", "group": "OH", "length_ang": 1.687, "bond_order": 0.69, "charge": -0.88, "hydrogen_bonds_accepted": 1, "angle_from_the_leaving_atom": 121}, {"atoms": "Si2–O4", "group": "OH", "length_ang": 1.793, "bond_order": 0.5, "charge": -0.82, "hydrogen_bonds_accepted": 1, "angle_from_the_leaving_atom": 95}, {"atoms": "Si2–F9", "group": "F", "length_ang": 1.769, "bond_order": 0.45, "charge": -0.66, "hydrogen_bonds_accepted": 0, "angle_from_the_leaving_atom": 88}]}, {"point": "saddle 2", "what": "Between the two ends of its descents, Si2–Si5 breaks.", "unstable_mode_per_cm": "28i", "that_mode_mostly_changes": ["Si2–Si5"], "free_energy_at_25_C_kJ_per_mol": {"ωB97M-V": 45.5, "PBE0-D3(BJ)": 45.0, "r²SCAN-D4": 36.2, "LC-ωPBE-D3(BJ)": 69.4, "ωB97M-V in C-PCM": 33.9}, "energy_without_thermal_terms_by_ωB97M-V_kJ_per_mol": -37.4, "centre": "Si2", "centre's_charge": 1.85, "centre's_neighbours": [{"atoms": "Si2–Si5", "group": "Si(Ge)(Ge)(Ge), which leaves", "length_ang": 2.979, "bond_order": 0.33, "charge": -0.37}, {"atoms": "Si2–O1", "group": "OH", "length_ang": 1.652, "bond_order": 0.75, "charge": -0.9, "hydrogen_bonds_accepted": 0, "angle_from_the_leaving_atom": 84}, {"atoms": "Si2–O3", "group": "OH", "length_ang": 1.646, "bond_order": 0.74, "charge": -0.89, "hydrogen_bonds_accepted": 1, "angle_from_the_leaving_atom": 88}, {"atoms": "Si2–O4", "group": "OH", "length_ang": 1.666, "bond_order": 0.7, "charge": -0.87, "hydrogen_bonds_accepted": 1, "angle_from_the_leaving_atom": 84}, {"atoms": "Si2–F10", "group": "F", "length_ang": 1.651, "bond_order": 0.55, "charge": -0.63, "hydrogen_bonds_accepted": 0, "angle_from_the_leaving_atom": 177}], "other_imaginary_modes_counted_as_real_per_cm": ["7i"]}, {"point": "intermediate 2", "what": "an intermediate with the bond broken and a new group on the centre", "molecules": "SiH₃O₃F + Ge₃SiH₉⁻ + HF + 3 H₂O", "free_energy_at_25_C_kJ_per_mol": {"ωB97M-V": 14.2, "PBE0-D3(BJ)": 9.9, "r²SCAN-D4": 1.0, "LC-ωPBE-D3(BJ)": 41.0, "ωB97M-V in C-PCM": 8.0}, "energy_without_thermal_terms_by_ωB97M-V_kJ_per_mol": -65.4, "centre": "Si2", "centre's_charge": 1.99, "centre's_neighbours": [{"atoms": "Si2–Si5", "group": "Si(Ge)(Ge)(Ge), which leaves", "length_ang": 4.373, "bond_order": 0, "charge": -0.4}, {"atoms": "Si2–O1", "group": "OH", "length_ang": 1.622, "bond_order": 0.78, "charge": -0.92, "hydrogen_bonds_accepted": 0, "angle_from_the_leaving_atom": 41}, {"atoms": "Si2–O3", "group": "OH", "length_ang": 1.624, "bond_order": 0.76, "charge": -0.91, "hydrogen_bonds_accepted": 1, "angle_from_the_leaving_atom": 75}, {"atoms": "Si2–O4", "group": "OH", "length_ang": 1.62, "bond_order": 0.78, "charge": -0.94, "hydrogen_bonds_accepted": 0, "angle_from_the_leaving_atom": 120}, {"atoms": "Si2–F9", "group": "F", "length_ang": 1.612, "bond_order": 0.61, "charge": -0.59, "hydrogen_bonds_accepted": 0, "angle_from_the_leaving_atom": 132}], "imaginary_modes_counted_as_real_per_cm": ["8i"]}, {"point": "saddle 3", "what": "Between the two ends of its descents, H26 moves from F10 to O11 and H28 moves from O11 to Si5.", "unstable_mode_per_cm": "950i", "that_mode_mostly_changes": ["O11–H28", "Si5–H28"], "free_energy_at_25_C_kJ_per_mol": {"ωB97M-V": 38.4, "PBE0-D3(BJ)": 31.2, "r²SCAN-D4": 14.9, "LC-ωPBE-D3(BJ)": 59.5, "ωB97M-V in C-PCM": 29.7}, "energy_without_thermal_terms_by_ωB97M-V_kJ_per_mol": -38.5, "centre": "Si2", "centre's_charge": 1.99, "centre's_neighbours": [{"atoms": "Si2–Si5", "group": "Si(Ge)(Ge)(Ge), which leaves", "length_ang": 4.871, "bond_order": 0, "charge": -0.22}, {"atoms": "Si2–O1", "group": "OH", "length_ang": 1.642, "bond_order": 0.72, "charge": -0.88, "hydrogen_bonds_accepted": 1, "angle_from_the_leaving_atom": 53}, {"atoms": "Si2–O3", "group": "OH", "length_ang": 1.618, "bond_order": 0.79, "charge": -0.94, "hydrogen_bonds_accepted": 0, "angle_from_the_leaving_atom": 105}, {"atoms": "Si2–O4", "group": "OH", "length_ang": 1.606, "bond_order": 0.83, "charge": -0.97, "hydrogen_bonds_accepted": 0, "angle_from_the_leaving_atom": 68}, {"atoms": "Si2–F9", "group": "F", "length_ang": 1.614, "bond_order": 0.61, "charge": -0.59, "hydrogen_bonds_accepted": 0, "angle_from_the_leaving_atom": 148}], "other_changing_bonds": [{"atoms": "Si5–H28", "length_ang": 1.859, "bond_order": 0.51}, {"atoms": "F10–H26", "length_ang": 1.423, "bond_order": 0.2}, {"atoms": "O11–H26", "length_ang": 1.038, "bond_order": 0.63}, {"atoms": "O11–H28", "length_ang": 1.231, "bond_order": 0.41}]}, {"point": "the products' complex", "molecules": "SiH₃O₃F + Ge₃SiH₁₀ + F⁻ + 3 H₂O", "free_energy_at_25_C_kJ_per_mol": {"ωB97M-V": -84.3, "PBE0-D3(BJ)": -67.6, "r²SCAN-D4": -86.0, "LC-ωPBE-D3(BJ)": -66.5, "ωB97M-V in C-PCM": -74.9}, "energy_without_thermal_terms_by_ωB97M-V_kJ_per_mol": -168.3, "centre": "Si2", "centre's_charge": 1.99, "centre's_neighbours": [{"atoms": "Si2–Si5", "group": "SiH(Ge)(Ge)(Ge), which leaves", "length_ang": 4.313, "bond_order": 0, "charge": 0.12}, {"atoms": "Si2–O1", "group": "OH", "length_ang": 1.63, "bond_order": 0.76, "charge": -0.91, "hydrogen_bonds_accepted": 0}, {"atoms": "Si2–O3", "group": "OH", "length_ang": 1.616, "bond_order": 0.8, "charge": -0.94, "hydrogen_bonds_accepted": 0}, {"atoms": "Si2–O4", "group": "OH", "length_ang": 1.615, "bond_order": 0.79, "charge": -0.94, "hydrogen_bonds_accepted": 1}, {"atoms": "Si2–F9", "group": "F", "length_ang": 1.617, "bond_order": 0.61, "charge": -0.6, "hydrogen_bonds_accepted": 0}]}], "barrier": {"at_25_C_kJ_per_mol": {"ωB97M-V": 58.7, "PBE0-D3(BJ)": 60.7, "r²SCAN-D4": 53.5, "LC-ωPBE-D3(BJ)": 69.4, "ωB97M-V in C-PCM": 55.9}, "range_over_the_methods_kJ_per_mol": 15.9, "that_range_as_percent_of_ωB97M-V's_barrier": 27, "by_ωB97M-V_it_runs": "from the separate reactants to saddle 1", "its_parts_by_ωB97M-V_kJ_per_mol": {"energy_in_a_vacuum": -97.8, "the_continuum": 69.0, "zero_point_energy": 18.5, "thermal_enthalpy": -8.7, "minus_T_times_entropy": 77.7}, "the_same_rise_by_the_structures'_B3LYP-D4_kJ_per_mol": 63.2}, "rates": [{"celsius": 25, "barrier_by_ωB97M-V_kJ_per_mol": 58.7, "log10_of_the_rate_per_second_with_1_mol_per_L_of_etchant": {"ωB97M-V": 2.5, "PBE0-D3(BJ)": 2.2, "r²SCAN-D4": 3.4, "LC-ωPBE-D3(BJ)": 0.6, "ωB97M-V in C-PCM": 3.0}, "log10_of_the_dilute_rate_constant_from_the_separate_reactants_by_ωB97M-V_L_per_mol_s": 2.5}, {"celsius": 80, "barrier_by_ωB97M-V_kJ_per_mol": 72.1, "log10_of_the_rate_per_second_with_1_mol_per_L_of_etchant": {"ωB97M-V": 2.2, "PBE0-D3(BJ)": 1.9, "r²SCAN-D4": 3.0, "LC-ωPBE-D3(BJ)": 0.7, "ωB97M-V in C-PCM": 2.6}}], "net_reaction": {"about": "That bond's reaction with the neutral reagent, between separate molecules in the continuum with no explicit water, each at 1 mol/L but for water, which is pure. Against eight measured equilibria, ωB97M-V's net reactions are 28 kJ/mol (109%) too favourable for the four in which HF replaces a borate's OH, and 6 (47%) off on average for the rest. Against the NBS tables (Wagman et al., J. Phys. Chem. Ref. Data 11, Suppl. 2, 1982), ωB97M-V in SMD hydrates a lone HF 14 kJ/mol (43%) too weakly, and a water 4 kJ/mol (16%) too strongly, which by itself makes the side with HF too high.", "smiles": "F + O[Si](O)(O)[Si]([GeH3])([GeH3])[GeH3] >> O[Si](O)(O)F + [GeH3][SiH]([GeH3])[GeH3]", "free_energy_at_25_C_kJ_per_mol": {"ωB97M-V": -148.9, "PBE0-D3(BJ)": -127.8, "r²SCAN-D4": -146.4, "LC-ωPBE-D3(BJ)": -131.8, "CCSD(T)": -147.7, "ωB97M-V in C-PCM": -151.0}, "energy_without_thermal_terms_by_ωB97M-V_kJ_per_mol": -133.2}, "starts_in_the_search": 8628, "doubts": ["Some of these results are doubtful; see the notes after them."], "series": ["Si(OH)₃ bound to a larger piece of Si or SiGe, in which what changes is the group that leaves", "Si(OH)₃–Si(GeH₃)₃ with each etchant"], "structures_ang": {"the separate cluster": ["O 0.685 -2.444 1.155", "Si 1.190 -0.873 1.111", "O 2.767 -0.754 0.640", "O 1.292 -0.220 2.624", "Si -0.295 0.252 -0.286", "Ge -2.520 -0.065 0.530", "Ge 0.277 2.573 -0.253", "Ge -0.091 -0.610 -2.506", "H 1.183 -3.085 1.688", "H 3.009 -1.100 -0.233", "H 0.480 -0.151 3.148", "H -2.921 -1.553 0.449", "H -2.626 0.385 2.003", "H -3.529 0.755 -0.300", "H 1.730 2.781 -0.730", "H 0.150 3.146 1.174", "H -0.656 3.377 -1.182", "H -1.044 0.130 -3.468", "H -0.436 -2.113 -2.544", "H 1.353 -0.431 -3.022"], "the reactants' complex": ["O -2.506 -0.549 -1.006", "Si -0.875 -0.424 -1.104", "O -0.466 -1.566 -2.205", "O -0.534 1.108 -1.621", "Si 0.137 -0.828 0.970", "Ge 2.449 -0.221 1.041", "Ge -0.955 0.406 2.705", "Ge -0.052 -3.157 1.478", "F 2.027 -2.151 -2.639", "F 3.212 -0.270 -3.160", "O 1.975 1.828 -2.111", "O -3.799 1.402 0.342", "O -1.736 3.133 -0.182", "H -3.007 0.141 -0.493", "H 0.492 -1.791 -2.354", "H 0.420 1.364 -1.794", "H 2.628 1.304 0.868", "H 3.273 -0.926 -0.054", "H 3.051 -0.606 2.411", "H -2.459 0.065 2.789", "H -0.823 1.929 2.484", "H -0.323 0.076 4.075", "H 0.725 -4.010 0.452", "H -1.529 -3.610 1.448", "H 0.510 -3.475 2.881", "H 2.636 -1.203 -2.903", "H 2.469 1.060 -2.491", "H 2.411 2.014 -1.265", "H -3.110 2.106 0.230", "H -3.773 1.178 1.285", "H -1.221 3.215 0.636", "H -1.249 2.458 -0.714"], "saddle 1": ["O -0.985 1.621 1.480", "Si 0.074 1.307 0.222", "O 1.279 2.399 -0.045", "O -0.914 1.805 -1.065", "Si 0.536 -0.939 -0.204", "Ge -0.051 -1.531 -2.449", "Ge 2.850 -1.452 0.086", "Ge -0.747 -2.348 1.238", "F 1.277 0.701 2.086", "F -0.168 2.826 -3.145", "O 3.439 1.963 1.700", "O -3.244 0.495 -1.311", "O -3.477 0.431 1.415", "H -0.464 2.401 -2.285", "H 2.090 2.326 0.504", "H -1.781 1.329 -1.191", "H 0.491 -2.931 -2.824", "H 0.522 -0.529 -3.478", "H -1.583 -1.576 -2.661", "H 3.241 -2.711 -0.724", "H 3.206 -1.725 1.563", "H 3.749 -0.296 -0.408", "H -2.247 -2.308 0.869", "H -0.617 -1.920 2.716", "H -0.290 -3.821 1.134", "H -0.536 1.375 2.309", "H 2.671 1.377 1.974", "H 4.056 1.368 1.248", "H -3.429 0.380 -0.345", "H -3.015 -0.391 -1.635", "H -2.591 0.855 1.513", "H -3.344 -0.482 1.713"], "intermediate 1": ["O -0.623 1.638 1.997", "Si 0.470 1.272 0.753", "O 1.470 2.483 0.136", "O -0.768 1.748 -0.453", "Si 0.672 -0.952 0.003", "Ge -0.020 -1.415 -2.238", "Ge 2.924 -1.720 0.230", "Ge -0.667 -2.375 1.388", "F 1.690 0.902 1.980", "F -0.439 2.250 -2.729", "O 2.293 2.068 -2.542", "O -3.104 0.342 -0.400", "O -3.070 0.445 2.329", "H -0.570 2.009 -1.659", "H 2.299 2.556 0.631", "H -1.620 1.240 -0.414", "H -1.485 -0.999 -2.500", "H 0.074 -2.934 -2.521", "H 0.861 -0.707 -3.291", "H 3.154 -3.066 -0.499", "H 3.310 -1.933 1.711", "H 3.928 -0.705 -0.364", "H -2.157 -2.328 0.981", "H -0.581 -1.961 2.875", "H -0.218 -3.853 1.296", "H -0.223 1.518 2.872", "H 1.364 2.102 -2.850", "H 2.175 2.209 -1.579", "H -3.206 0.272 0.581", "H -2.859 -0.549 -0.693", "H -2.180 0.870 2.254", "H -2.895 -0.428 2.713"], "saddle 2": ["O 2.775 -0.656 -1.196", "Si 1.149 -0.864 -1.395", "O 0.220 0.365 -1.974", "O 0.371 -2.141 -0.661", "Si 0.982 0.405 1.295", "Ge 1.524 2.730 1.570", "Ge -1.028 0.260 2.606", "Ge 2.541 -0.548 2.865", "F -3.574 0.871 -2.193", "F 1.299 -1.635 -2.847", "O -1.906 -2.957 -2.067", "O -2.014 -0.555 -3.306", "O -1.518 2.054 -0.766", "H 3.050 -0.232 -0.370", "H -0.281 0.971 -1.372", "H 0.132 -2.003 0.268", "H 0.543 3.674 0.823", "H 1.549 3.243 3.038", "H 2.929 3.063 0.998", "H -0.913 0.728 4.084", "H -1.589 -1.187 2.671", "H -2.183 1.113 2.003", "H 2.290 -2.066 3.091", "H 2.562 0.079 4.288", "H 4.008 -0.455 2.357", "H -2.921 0.221 -2.691", "H -1.089 -2.781 -1.548", "H -1.681 -3.700 -2.648", "H -2.051 -1.472 -2.919", "H -1.150 -0.200 -2.982", "H -2.320 1.700 -1.205", "H -1.704 1.978 0.183"], "intermediate 2": ["O -0.320 2.186 -1.208", "Si 1.240 2.620 -1.109", "O 2.245 1.372 -0.836", "O 1.533 3.801 -0.041", "Si -1.344 -0.730 -0.001", "Ge 0.111 -2.475 0.804", "Ge -1.760 -1.594 -2.211", "Ge -3.370 -1.539 1.027", "F 1.602 3.269 -2.540", "F 0.092 3.648 2.180", "O 0.016 1.287 2.380", "O 2.050 -0.904 -2.154", "O 2.475 0.459 1.778", "H 1.208 -0.970 -2.637", "H 2.154 0.529 -1.373", "H 1.015 3.817 0.800", "H -0.349 -3.945 0.569", "H 0.361 -2.371 2.335", "H 1.545 -2.423 0.190", "H -0.576 -1.345 -3.195", "H -2.044 -3.121 -2.329", "H -2.972 -0.902 -2.897", "H -3.716 -3.040 0.800", "H -3.358 -1.363 2.573", "H -4.630 -0.763 0.548", "H 0.039 2.584 2.280", "H 2.481 0.749 0.837", "H -0.504 0.909 1.628", "H 0.948 0.949 2.222", "H 1.960 -1.556 -1.436", "H 2.503 -0.510 1.742", "H -0.634 1.370 -0.725"], "saddle 3": ["O 1.321 2.055 0.461", "Si 2.704 1.353 1.001", "O 3.623 0.974 -0.275", "O 2.435 0.180 2.064", "Si -1.571 -0.840 0.199", "Ge -2.888 0.626 -1.179", "Ge -1.552 0.377 2.275", "Ge -3.208 -2.529 0.718", "F 3.534 2.490 1.791", "F 2.398 -2.155 1.289", "O 1.109 -2.005 -0.802", "O 0.663 2.064 -2.244", "O 2.260 -0.089 -2.328", "H 0.828 2.146 -1.277", "H 3.201 0.550 -1.069", "H 2.420 -0.805 1.756", "H -4.247 1.048 -0.556", "H -3.233 -0.008 -2.553", "H -2.161 1.958 -1.509", "H -0.807 -0.369 3.412", "H -0.836 1.756 2.161", "H -2.958 0.721 2.835", "H -2.698 -3.541 1.779", "H -4.551 -1.981 1.274", "H -3.586 -3.382 -0.523", "H 1.680 -2.080 0.062", "H 1.622 0.662 -2.468", "H 0.046 -1.504 -0.435", "H 1.544 -1.332 -1.392", "H -0.294 1.921 -2.316", "H 2.669 -0.278 -3.186", "H 0.534 2.019 1.033"], "the products' complex": ["O -1.942 -0.783 2.669", "Si -1.174 0.655 2.659", "O 0.425 0.487 2.819", "O -1.623 1.571 1.407", "Si 0.706 -1.070 -0.818", "Ge -0.908 -2.816 -0.591", "Ge 2.699 -1.611 0.381", "Ge 1.183 -0.694 -3.128", "F -1.754 1.331 4.008", "F -0.067 3.131 0.283", "O -0.956 2.409 -2.132", "O -2.924 0.716 -0.900", "O 1.997 2.087 1.416", "H -1.672 -1.471 2.040", "H 1.057 1.067 2.298", "H -0.977 2.240 0.961", "H -2.222 -2.457 -1.319", "H -1.250 -3.056 0.900", "H -0.383 -4.146 -1.166", "H 3.676 -0.414 0.383", "H 2.391 -1.981 1.846", "H 3.416 -2.809 -0.276", "H 1.889 -1.927 -3.732", "H 2.111 0.526 -3.313", "H -0.111 -0.444 -3.930", "H -2.509 0.925 -0.032", "H 1.274 2.533 0.887", "H -0.572 2.712 -1.274", "H -2.775 -0.233 -1.027", "H -1.651 1.778 -1.852", "H 2.520 1.581 0.775", "H 0.128 0.166 -0.242"]}, "notes_on_the_results": {"doubts": ["For saddle 2: the surface is so flat that the vibrations don't confirm it as a saddle."]}, "run_times": ["search by a learned potential (OrbMol-v2) plus a model of solvation (32 atoms): 786 s on 32 vCPUs (Intel Xeon).", "convergence of saddles, with the descents to their ends, by B3LYP-D4 in C-PCM water, in PySCF, 3 runs (32 atoms): 1,318 to 1,889 s each on 16 vCPUs (AMD EPYC, Intel Xeon).", "relaxation of the lowest candidates by B3LYP-D4 in C-PCM water, in PySCF, 4 runs (32 atoms): 918 to 1,397 s each on 16 vCPUs (AMD EPYC, Intel Xeon).", "vibrations by B3LYP-D4 in C-PCM water, in PySCF, 7 runs (32 atoms): 1,508 to 2,095 s each on 32 vCPUs (AMD EPYC, Intel Xeon).", "search by a learned potential (OrbMol-v2) plus a model of solvation, 3 runs (12 to 20 atoms): 114 to 333 s each on 16 vCPUs (AMD EPYC, Intel Xeon).", "relaxation of the lowest candidates by B3LYP-D4 in C-PCM water, in PySCF (20 atoms): 371 s on 8 vCPUs (AMD EPYC).", "vibrations by B3LYP-D4 in C-PCM water, in PySCF, 2 runs (14 to 20 atoms): 179 to 698 s each on 16 vCPUs (AMD EPYC).", "relaxation of the lowest candidates by B3LYP-D4 in C-PCM water, in PySCF, 4 runs (2 to 14 atoms): 12 to 132 s each on 4 vCPUs (AMD EPYC).", "vibrations by B3LYP-D4 in C-PCM water, in PySCF, 3 runs (2 to 12 atoms): 7 to 189 s each on 4 vCPUs (AMD EPYC).", "search by a learned potential (OrbMol-v2) plus a model of solvation, 2 runs (2 to 8 atoms): 11 to 142 s each on 4 vCPUs (AMD EPYC).", "def2-TZVPD single points in PySCF, in four functionals in SMD water, and in ωB97M-V also in C-PCM and a vacuum, 7 runs (32 atoms): 1,155 to 1,642 s each on 8 vCPUs (AMD EPYC, Intel Xeon).", "def2-TZVPD single points in PySCF, in four functionals in SMD water, and in ωB97M-V also in C-PCM and a vacuum, 5 runs (2 to 20 atoms): 11 to 623 s each on 4 vCPUs (AMD EPYC, Intel Xeon)."]}